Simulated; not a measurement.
{"formula": "Ag3TaSe2S2", "space_group": "Cmm2", "property": "Pockels effect", "method": {"name": "r²SCAN perturbation theory for χ⁽²⁾, the Raman tensors and the Born charges, and r²SCAN+rVV10 finite displacements for the vibrations at Γ, in a clamped cell at 0 K and at low optical frequency", "program": "The DFT code, with our own scripts for combining those by Veithen, Gonze and Ghosez's formula", "known_error": "In our tests on ten bulk crystals with gaps over 1.5 eV in r²SCAN, a main entry was typically 16% from the measured one and 0.6 to 1.3 times it, but three or four times off against films of AlN and GaN, and other entries were rougher."}, "notes": ["r is in Voigt's notation, with x, y and z along a, b and c. Symmetry gives the entries that aren't listed, and all change sign in the inverted crystal.", "Each largest value is over all polarisations of the light and directions of the field. The field's sense, which isn't given, is the one that makes r positive, and its parts' signs follow that.", "A field E changes the refractive index n by −n³rE/2.", "The values leave out spin–orbit coupling.", "The remaining notes are on the crystal's structure and ground state.", "r²SCAN+rVV10 puts Cu's and Ag's filled d levels too high, so such a compound's gap is typically 0.6 to 1.1 eV too narrow, and can close."], "structure": {"cell": {"a": 8.367, "b": 8.825, "c": 6.077}, "sites": [["Ag", "2a", 0, 0, 0], ["Ag", "4c", 0.25, 0.25, 0.4994], ["Ta", "2a", 0, 0, 0.5006], ["Se", "4d", 0.2437, 0, 0.7333], ["S", "4e", 0, 0.2138, 0.2773]], "relaxed_in": "r²SCAN+rVV10", "starting_structure": "a guess, made by putting other elements into another crystal's structure, and relaxing or resizing it with learned potentials"}, "values": {"largest_r_pm_per_V": 0.7, "largest_n3r_pm_per_V": 7.46, "largest_n3r_over_the_permittivity_along_the_field_pm_per_V": 1.44, "of_the_largest_r": {"light_polarised": "along c", "field": "along c", "electrons_part_pm_per_V": 0.87, "ions_part_pm_per_V": -0.18, "clamped_permittivity_along_the_field": 5.19, "vibrations_that_give_most": [{"frequency_cm-1": 241, "part_pm_per_V": 0.44, "kinetic_energy": "75% on Se and 19% on Ta"}, {"frequency_cm-1": 386, "part_pm_per_V": -0.39, "kinetic_energy": "91% on S"}, {"frequency_cm-1": 272, "part_pm_per_V": -0.36, "kinetic_energy": "91% on S"}]}, "r_pm_per_V": {"r33": 0.7, "r51": -0.52, "r23": 0.3, "r13": -0.26, "r42": 0.13}, "electrons_parts_pm_per_V": {"r33": 0.87, "r51": -0.66, "r23": 0.4, "r13": -0.66, "r42": 0.41}, "ions_parts_pm_per_V": {"r33": -0.18, "r51": 0.14, "r23": -0.1, "r13": 0.4, "r42": -0.28}, "refractive_indices_for_light_polarised": {"along a": 2.202, "along b": 2.233, "along c": 2.202}}, "ground_state": {"method": "r²SCAN+rVV10", "program": "dft", "energy_above_hull_meV_per_atom": 53, "magnetic_order": "none"}, "notes_on_the_results": {"notes": ["The electrons' response keeps r²SCAN's own gap, which is about 2.0 eV on its k-mesh, though a mesh can miss the band edges. The cell is clamped, as above its acoustic resonances, so the part that a piezoelectric strain adds is left out.", "The product n³r is largest for about the same light and field as r.", "The ratio of n³r to the clamped permittivity along the field is largest for about the same light and field as r."]}, "run_times": {"this_property": ["r²SCAN DFPT Raman tensors and χ⁽²⁾ with their ground state (8 atoms, 4×4×4 k-mesh, 6×6×6 k-mesh for the density and further k-points of its own for the field's response): 91 s on 16 vCPUs (AMD EPYC).", "r²SCAN+rVV10 finite-difference Γ-point phonons with their ground state (8 atoms, 105 k-points): 77 s on 16 vCPUs (AMD EPYC).", "r²SCAN DFPT permittivity and Born charges with their ground state (8 atoms, 105 k-points, further k-points of its own for the field's response): 18 s on 16 vCPUs (AMD EPYC).", "Together these used 50 vCPU-minutes."]}}